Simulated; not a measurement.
{"formula": "Sr2AlSbO6", "space_group": "Fm-3m", "property": "infrared spectrum", "method": {"name": "r²SCAN, from the harmonic vibrations at Γ and the Born charges", "program": "dft", "known_error": "In our tests of r²SCAN on 200 measured infrared and Raman lines of 41 crystals, half of the frequencies were within 1.6% and nine in ten within 7%, soft ones worst, but no intensity was compared with a measurement."}, "notes": ["By symmetry, the optical modes are A1g + Eg + 2T2g, seen in Raman spectra alone; 4T1u, seen in infrared spectra alone; and T1g + T2u, seen in neither.", "The lines are at their harmonic, transverse frequencies, and a negative one is imaginary. Stability away from Γ wasn't calculated. Intensities are areas, averaged over directions and for a mole of the formula as it's written. A relative one has the largest as 100, and is null where symmetry forbids the line. Only the main shares of the kinetic energy are given. A line with no motion named may still stretch bonds.", "The values leave out spin–orbit coupling.", "The remaining notes are on the crystal's structure and ground state.", "The gap in r²SCAN is typically 20 to 30% too narrow, by our tests."], "caution": "Some of these results are doubtful; see the notes after them.", "structure": {"cell": {"a": 7.771}, "sites": [["Sr", "8c", 0.25, 0.25, 0.25], ["Al", "4a", 0, 0, 0], ["Sb", "4b", 0.5, 0.5, 0.5], ["O", "24e", 0.2464, 0, 0]], "relaxed_in": "r²SCAN", "starting_structure": "a calculated one from the Open Quantum Materials Database"}, "values": {"infrared_active_lines": 4, "strongest_line_cm-1": null, "as_calculated_for_the_unstable_structure": {"strongest_line_cm-1": 318, "its_intensity_km_per_mol": 3750, "total_intensity_km_per_mol": 7936, "highest_polar_longitudinal_frequency_cm-1": 792, "lines": [{"frequency_cm-1": -51, "symmetry": "T1g", "relative_intensity": null, "raman_active": false, "kinetic_energy": "O 100%"}, {"frequency_cm-1": 146, "symmetry": "T2g", "relative_intensity": null, "raman_active": true, "kinetic_energy": "Sr 100%"}, {"frequency_cm-1": 156, "symmetry": "T1u", "relative_intensity": 31, "raman_active": false, "kinetic_energy": "Sr 58%, O 22%, Sb 18%"}, {"frequency_cm-1": 276, "symmetry": "T2u", "relative_intensity": null, "raman_active": false, "kinetic_energy": "O 100%"}, {"frequency_cm-1": 318, "symmetry": "T1u", "relative_intensity": 100, "raman_active": false, "kinetic_energy": "O 61%, Sb 32%"}, {"frequency_cm-1": 417, "symmetry": "T1u", "relative_intensity": 17, "raman_active": false, "kinetic_energy": "Al 85%, Sb 15%", "motion": "stretches Al–O"}, {"frequency_cm-1": 427, "symmetry": "T2g", "relative_intensity": null, "raman_active": true, "kinetic_energy": "O 100%"}, {"frequency_cm-1": 537, "symmetry": "Eg", "relative_intensity": null, "raman_active": true, "kinetic_energy": "O 100%", "motion": "stretches Sb–O and Al–O"}, {"frequency_cm-1": 684, "symmetry": "T1u", "relative_intensity": 63, "raman_active": false, "kinetic_energy": "O 94%", "motion": "stretches Sb–O and Al–O"}, {"frequency_cm-1": 822, "symmetry": "A1g", "relative_intensity": null, "raman_active": true, "kinetic_energy": "O 100%", "motion": "stretches Sb–O and Al–O"}]}}, "ground_state": {"method": "r²SCAN", "program": "dft", "energy_above_hull_meV_per_atom": 0, "magnetic_order": "none"}, "notes_on_the_results": {"notes": ["No line or strength counts as a value, since the structure is unstable.", "The Born charges, as means over directions and each element's atoms, are 2.55 for Sr, 3.62 for Al, 4.43 for Sb and −2.19 for O. A flat surface's strongest phonon polariton, at which the permittivity is −1, lies at 763 cm⁻¹.", "An imaginary frequency means that in r²SCAN the crystal would distort along that vibration. Moving the atoms along the vibration at 51i cm⁻¹ would lower the space group to I4/m, R-3 or C2/m, or further, depending on how its components are combined."]}, "run_times": {"this_property": ["r²SCAN DFPT Γ-point phonons, permittivity and Born charges with their ground state (10 atoms, 5×5×5 k-mesh, 5×5×5 k-mesh for the density and further k-points of its own for the field's response): 13 s on 16 vCPUs (AMD EPYC)."]}}